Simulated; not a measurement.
{"formula": "Na2Ti3O7", "space_group": "P2_1/m", "property": "relaxed structure and ground state", "method": {"name": "rev-vdW-DF2", "program": "VASP 6.6.1", "in_general": "The crystal is relaxed with density functional theory in VASP, a plane-wave PAW code, using rev-vdW-DF2, a nonlocal van der Waals functional, with spin. DFT starts from a learned potential's guess (PET-MAD or PET-OMat) where that lies near the starting structure, and from the starting structure too where the guess goes far. A few collinear magnetic orders are tried wherever a moment survives, and the relaxation keeps the starting symmetry unless such an order lowers it. All this is at 0 K, for perfectly ordered crystals, without zero-point energy, spin–orbit coupling or a Hubbard U. VASP gives the energies, forces and stresses, and our own optimiser moves the atoms and the cell, with the stress corrected for the finite cutoff."}, "values": {"volume_Å3_per_atom": 12.16, "density_g_per_cm3": 3.43, "formation_energy_eV_per_atom": -2.929, "band_gap_eV": 3.11, "least_direct_gap_eV": 3.12, "magnetic_order": "none"}, "structure": {"cell": {"a": 8.58, "b": 3.797, "c": 9.154, "beta": 101.78}, "sites": [["Na", "2e", -0.0011, 0.25, 0.1582], ["Na", "2e", 0.1824, 0.25, 0.5866], ["Ti", "2e", 0.5304, 0.25, 0.2798], ["Ti", "2e", 0.6473, 0.25, 0.9854], ["Ti", "2e", 0.7493, 0.25, 0.6766], ["O", "2e", 0.303, 0.25, 0.3163], ["O", "2e", 0.4146, 0.25, 0.0431], ["O", "2e", 0.5151, 0.25, 0.754], ["O", "2e", 0.6478, 0.25, 0.4632], ["O", "2e", 0.7192, 0.25, 0.1885], ["O", "2e", 0.8259, 0.25, 0.9093], ["O", "2e", 0.9442, 0.25, 0.6525]], "relaxed_in": "rev-vdW-DF2", "starting_structure": "a measured one from the Crystallography Open Database", "before_relaxation": {"space_group": "P2_1/m", "cell": {"a": 8.571, "b": 3.804, "c": 9.135, "beta": 101.57}, "sites": [["Na", "2e", 0.008, 0.25, 0.154], ["Na", "2e", 0.182, 0.25, 0.595], ["Ti", "2e", 0.5278, 0.25, 0.2806], ["Ti", "2e", 0.642, 0.25, 0.9811], ["Ti", "2e", 0.7467, 0.25, 0.673], ["O", "2e", 0.291, 0.25, 0.313], ["O", "2e", 0.405, 0.25, 0.031], ["O", "2e", 0.497, 0.25, 0.745], ["O", "2e", 0.64, 0.25, 0.473], ["O", "2e", 0.721, 0.25, 0.195], ["O", "2e", 0.814, 0.25, 0.885], ["O", "2e", 0.938, 0.25, 0.645]]}}, "measured": ["Measured at an unlisted temperature: a = 8.571 Å, b = 3.804 Å, c = 9.135 Å and β = 101.57° (Andersson and Wadsley, Acta Crystallographica 14, 1245, 1961; COD 2310331). The relaxed volume is 0.1% larger. In the measured cell, the relaxed fractional coordinates put every atom within 0.23 Å of its measured place."], "notes_on_the_results": {"notes": ["Relaxed Na₂Ti₃O₇: space group P2_1/m, 24 atoms in the primitive cell, 12.16 Å³ per atom, 3.43 g/cm³", "Neighbours: Na1 has 7 O at 2.45 to 2.71 Å. Na2 has 9 O (3 at 2.25 to 2.49 and 6 at 2.80 to 2.95 Å). Ti1 and Ti2 have 6 O at 1.77 to 2.19 Å [TiO₆ octahedron, uneven bonds, angles 78 to 105°]. Ti3 has 6 O (1 at 1.73 and 5 at 1.95 to 2.26 Å) [TiO₆ octahedron, uneven bonds, angles 76 to 104°]. O1 has 3 Ti (2 at 1.95 and 1 at 2.05 Å) and 2 Na at 2.71 and 2.87 Å. O2 has 4 Ti (2 at 1.97, 1 at 2.17 and 1 at 2.19 Å). O3 has 4 Ti (2 at 1.95, 1 at 2.19 and 1 at 2.26 Å, the nearest two 154° apart). O4 has 2 Ti at 1.77 and 1.97 Å (172° apart) and 2 Na at 2.49 Å. O5 has 2 Ti at 1.84 and 1.97 Å (107° apart) and 3 Na (1 at 2.47 and 2 at 2.80 Å). O6 has 2 Ti at 1.81 and 2.10 Å (106° apart) and 3 Na (1 at 2.45 and 2 at 2.57 Å). O7 has 1 Ti at 1.73 Å and 5 Na (1 at 2.25, 2 at 2.55 and 2 at 2.93 Å). The shortest Na–Ti distance is 3.04 Å, Ti–Ti 3.06 Å and Na–Na 3.47 Å.", "DFT ends in this structure both from the starting structure and from a learned potential's guess.", "Formation energy: −2.929 eV per atom, from bcc Na (space group Im-3m), ω-Ti (space group P6/mmm; rev-vdW-DF2 puts this form 11 meV per atom lower than hcp Ti) and O₂ molecules.", "Magnetism: no moments survive from a start with parallel spins.", "Band gap (rev-vdW-DF2): 3.11 eV, indirect, from Γ to the zone-boundary point k = (0, 0, 0.5). The least direct gap is 3.12 eV, at Γ. Here k is in the reciprocal axes of the conventional cell."]}, "run_times": {"this_calculation": ["The learned potential PET-MAD, first guess at the structure, which DFT may not use (24 atoms): 17 s on 4 vCPUs (Intel Xeon).", "VASP, rev-vdW-DF2 single point, 3 runs (24 atoms): from 73 s (16 k-points, spin-polarised, light settings) to 3.2 min (72 k-points) on 32 vCPUs (AMD EPYC), summing to 6.0 min.", "The learned potential PET-OMat, finite-difference Hessian to precondition DFT's relaxation, 2 runs (24 atoms): 10 to 14 s each on 4 vCPUs (AMD EPYC).", "VASP, rev-vdW-DF2 relaxation, 2 runs (24 atoms): 2.5 min (16 k-points, 3 steps) and 8.1 min (12 k-points, 9 steps) on 32 vCPUs (AMD EPYC).", "VASP, rev-vdW-DF2 single point with band energies (24 atoms, 36 k-points, bands at 129 k-points): 8.4 min on 32 vCPUs (AMD EPYC).", "Together these used 13 vCPU-hours."]}}